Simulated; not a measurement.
{"formula": "Rb3KTl2H6", "space_group": "P-3m1", "property": "band gap", "method": {"name": "HSE06, without phonons or spin–orbit coupling, but for the values that name the coupling", "program": "dft", "known_error": "In our tests on 150 semiconductors to which it gave 1 to 4 eV, HSE06 missed the measured gap by 0.3 eV on average, and was up to about 1 eV too narrow in ionic ones."}, "notes": ["The change that spin–orbit coupling makes to the gap is from HSE06 made self-consistent with it."], "values": {"band_gap_eV": 2.35, "gap_type": "indirect", "valence_top_at": "Γ", "conduction_bottom_at": "K", "least_direct_gap_eV": 2.85, "least_direct_gap_at": "Γ", "band_gap_with_spin_orbit_eV": 2.32, "least_direct_gap_with_spin_orbit_eV": 2.62}, "structure": {"cell": {"a": 6.39, "c": 7.837}, "sites": [["Rb", "1a", 0, 0, 0], ["Rb", "2d", "1/3", "2/3", 0.342], ["K", "1b", 0, 0, 0.5], ["Tl", "2d", "1/3", "2/3", 0.8568], ["H", "6i", 0.1876, 0.8124, 0.7003]], "relaxed_in": "r²SCAN", "starting_structure": "a calculated one from the Alexandria database"}, "ground_state": {"method": "r²SCAN", "program": "dft", "energy_above_hull_meV_per_atom": 0, "band_gap_eV": 2.13, "band_gap_with_spin_orbit_eV": 2.09, "magnetic_order": "none"}, "run_times": {"this_property": ["HSE06 single point with band energies (12 atoms, 36 k-points, bands at 1 k-point): 15 s on 16 vCPUs (Intel Xeon).", "HSE06 single point (12 atoms, 18 k-points): 8 s on 16 vCPUs (Intel Xeon).", "HSE06+SOC single point (12 atoms, 18 k-points): 29 s on 16 vCPUs (Intel Xeon).", "Together these used 14 vCPU-minutes."]}}